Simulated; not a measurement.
{"formula": "KCuPaSe4", "space_group": "P2_1/m", "property": "electric field gradients and quadrupole couplings", "method": {"name": "r²SCAN+rVV10", "program": "dft", "known_error": "In our tests on 74 crystals, 83 quadrupole couplings of various elements lay typically 10% from the measured ones, and within 25% four times in five, though small ones can be far off."}, "notes": ["The gradients are for atoms at rest. Vzz is the tensor's principal value of largest size. A coupling is the size of eQVzz/h, for the isotope's tabulated quadrupole moment Q (Stone, IAEA, INDC(NDS)-0833, 2021). A site's number counts its element's sites in the structure's order.", "Spin–orbit coupling is left out, which can move the gradients at and beside Pa. In our tests it moved some heavy elements' by next to nothing, and Bi's in Bi₂Se₃ by over half.", "The remaining notes are on the crystal's structure and ground state.", "Few compounds of Pa have been made, so a missing competing phase is likelier than usual."], "caution": "Some of these results are doubtful; see the notes after them.", "values": {"sites": {"K": {"Vzz_1e21_V_per_m2": 0.93, "asymmetry": 0.78, "isotope": "39K", "quadrupole_coupling_size_MHz": 1.36, "highest_NQR_line_MHz": 0.747}, "Cu": {"Vzz_1e21_V_per_m2": -4.27, "asymmetry": 0.64, "Vzz_axis": "towards a neighbouring Se", "isotope": "63Cu", "quadrupole_coupling_size_MHz": 22.7, "highest_NQR_line_MHz": 12.1}, "Pa": {"Vzz_1e21_V_per_m2": null}, "Se1": {"Vzz_1e21_V_per_m2": -7.42, "asymmetry": 0.21}, "Se2": {"Vzz_1e21_V_per_m2": 12.0, "asymmetry": 0.17}, "Se3": {"Vzz_1e21_V_per_m2": 28.3, "asymmetry": 0.3}}}, "structure": {"cell": {"a": 6.924, "b": 5.837, "c": 9.076, "beta": 108.48}, "sites": [["K", "2e", 0.2608, 0.25, 0.4469], ["Cu", "2e", 0.7541, 0.25, 0.8239], ["Pa", "2e", 0.2294, 0.25, 0.9378], ["Se", "2e", 0.9324, 0.25, 0.0925], ["Se", "2e", 0.9455, 0.25, 0.6522], ["Se", "4f", 0.4789, 0.5119, 0.7914]], "relaxed_in": "r²SCAN+rVV10", "starting_structure": "a calculated one from the Alexandria database"}, "ground_state": {"method": "r²SCAN+rVV10", "program": "dft", "energy_above_hull_meV_per_atom": 0, "magnetic_order": "none"}, "notes_on_the_results": {"notes": ["In 10²¹ V/m², Vzz comes out as +27.9 (asymmetry 0.51) at Pa. That isn't given as a value, since the f shell may be partly filled, and this calculation can't be relied on for which of its orbitals are filled.", "By Löwdin's projections, Cu's d orbitals hold 9.70 electrons, and dxy + dx²−y² − (dxz + dyz)/2 − dz² is −0.02, with z along the axis of Vzz. These counts move charge from anions to cations, so they compare only between sites with like neighbours, and to about 0.03 electron. A positive imbalance makes Vzz more positive, but uneven p orbitals, which aren't counted, often outweigh it.", "At K, Se1, Se2 and Se3, a coarser mesh of k-points may change the gradient by up to a quarter, or by 0.04 × 10²¹ V/m² where it is small."]}, "run_times": {"this_property": ["r²SCAN+rVV10 single point with electric field gradients, 2 runs (14 atoms): 36 s (270 k-points) and 61 s (560 k-points) on 16 vCPUs (Intel Xeon).", "r²SCAN+rVV10 single point (14 atoms, 270 k-points): 42 s on 16 vCPUs (Intel Xeon).", "Together these used 37 vCPU-minutes."]}}